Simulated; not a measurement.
{"formula": "BaCu4S3", "space_group": "Cmcm", "property": "point defect", "of": {"defect": "Cu on Ba's site"}, "method": {"name": "r²SCAN supercell at one k-point, searched from several starting structures in PBEsol, corrected for its size, and set against HSE06's band edges", "program": "VASP 6.6.1, with our DFT code for the band edges and the permittivity, and pydefect 0.10.1 for the correction", "known_error": "This sort of defect wasn't checked systematically, but donors' levels deeper than 0.1 eV were 0.4 eV from measured ones on average, and anion vacancies' 0.6 eV; formation energies were 0.5 eV off for Schottky and Frenkel pairs, nearly all in halides, and a like calculation of neutral oxygen vacancies was 0.8 eV off."}, "notes": ["Charges from +1 to −3 were calculated, in a supercell of 80 atoms whose images lie 10.1 Å apart. There, at one mean-value k-point, away from Γ, VASP relaxed 19 defect structures with PBEsol, and then, with r²SCAN, the best at each charge that the defect held. A relaxation stops, often at its first step in the second functional, once it is predicted to gain under 4 meV more in the first or 8 meV in the second, and that gain is counted. One that runs out of steps may have up to 50 meV left. The size correction (after Kumagai and Oba) uses a static permittivity of 14 to 29 by axis, from our DFT code's perturbation theory with r²SCAN. That functional gives this crystal a direct gap of only 0.46 eV, so the permittivity is a rough one, from a coarse k-mesh that avoids the points of high symmetry.", "The remaining notes are on the crystal's structure and ground state.", "r²SCAN puts Cu's and Ag's filled d levels too high, so such a compound's gap is typically 0.6 to 1.1 eV too narrow, and can close."], "caution": "Some of these results are doubtful; see the notes after them.", "structure": {"cell": {"a": 3.93, "b": 14.476, "c": 10.099}, "sites": [["Ba", "4c", 0, 0.2544, 0.25], ["Cu", "8f", 0, 0.092, 0.5218], ["Cu", "8f", 0, 0.5026, 0.1267], ["S", "4c", 0, 0.9422, 0.25], ["S", "8f", 0, 0.3504, 0.5513]], "relaxed_in": "r²SCAN", "starting_structure": "a measured one from the Crystallography Open Database"}, "values": {"stable_charges": null, "transition_levels": null, "formation_energy_with_fermi_level_at_valence_band_top_eV": null, "formation_energy_with_fermi_level_in_mid_gap_eV": null}, "ground_state": {"method": "r²SCAN", "program": "our DFT code", "energy_above_hull_meV_per_atom": 9, "magnetic_order": "none"}, "notes_on_the_results": {"notes": ["The band edges are HSE06's, by our DFT code, 0.9 eV apart. Aligned by the mean electrostatic potential, HSE06's valence-band top lies 0.63 eV below r²SCAN's, and its conduction-band bottom 0.08 eV above r²SCAN's, whose gap is 0.18 eV with the supercell's settings. Unless it is said below, a deep level stays put while those edges move, so its depth changes by that edge's shift.", "The defect's levels aren't settled, since at a charge of −2 the whole cell rearranged. Started from the same rearrangement, the perfect supercell falls by 0.12 eV in PBEsol, so at the search's rough settings the crystal itself isn't stable.", "The study goes on without counting those runs of the defect, so none of the numbers below is settled. That leaves no calculated state at a charge of −2, though one there may be stable. It may lie far lower, so any formation energy below may be far too high, and any charge beyond those that were calculated is a guess. Started from the distortion around one of the defect's states, the perfect supercell falls by 0.12 eV in PBEsol, and each state's energy may hold a gain of that kind. As the Fermi level rises through the gap, the defect's charge goes from 0 to −1. (0/−1) is shallow: no deeper state of its hole was found, and a hydrogen-like model with a calculated band mass of 0.47 free-electron masses binds it by roughly 0.015 eV.", "At a charge of −1, it has 3 S at 2.31 to 2.36 Å and 4 Cu at 2.50 to 3.20 Å, where Ba had 8 S at 3.19 to 3.35 Å and 8 Cu at 3.61 to 3.80 Å (of which 6 Cu are now 5.24 to 6.40 Å away and 6 S are now 3.41 to 6.07 Å away), and lies 2.6 Å off the site, and one Cu atom has moved 1.2 Å off its site.", "Formation energy, not settled: 0.23 eV with the Fermi level in mid-gap (0.65 eV at the valence-band top and −0.22 eV at the conduction-band bottom), under the conditions of growth that favour the defect most, with chemical potentials, counted from the elements at 0 K, of 0.00 eV for Cu and −4.38 eV for Ba, in equilibrium with elemental Cu, solid BaCu₃S₃ from Alexandria and solid Cu₃S₂ (structure by analogy). Under the conditions that favour it least, it costs 0.18 eV more. Where the energy is below zero, the defect would form until it had moved the Fermi level. These energies put the crystal 9 meV per atom above its competing phases of other formulas, which is within the functional's error, so it is taken as level with them, which narrows the chemical potentials' range or fixes them.", "At a charge of −2 and −3 at least one starting structure didn't settle, or rearranged the whole cell, and is left out. Where Cu has a partly filled d or f shell, its levels are less sure, since r²SCAN misplaces such a shell.", "At a charge of −1 it has moved so far that it is really an interstitial beside a vacancy. Only the nearest neighbours are listed, so longer bonds may be left out."]}, "run_times": {"this_property": ["Our DFT code, r²SCAN single point (16 atoms, 48 k-points): 18 s on 4 vCPUs (AMD EPYC).", "Our DFT code, HSE06 single point with band energies (16 atoms, 81 k-points, bands at 1 k-point): 3.9 min on 16 vCPUs (AMD EPYC).", "Our DFT code, HSE06 single point (16 atoms, 81 k-points): 3.2 min on 16 vCPUs (AMD EPYC).", "Our DFT code, r²SCAN single point with band energies (16 atoms, 81 k-points, bands at 4 k-points): 20 s on 4 vCPUs (AMD EPYC).", "Our DFT code, r²SCAN DFPT permittivity and Born charges with their ground state (16 atoms, 48 k-points): 6.2 min on 16 vCPUs (AMD EPYC).", "Our DFT code, r²SCAN DFPT Γ-point phonons with their ground state (16 atoms, 48 k-points): 50 min on 16 vCPUs (AMD EPYC).", "pydefect, finite-size charge corrections, 20 runs: 2 to 4 s each on 4 vCPUs, summing to 53 s.", "Its runs, timed or not, include those on the perfect crystal, and any on an element, but not those behind its hull of competing phases."]}}